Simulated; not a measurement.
{"formula": "HfSi2", "space_group": "Cmcm", "property": "pair of antisites", "of": {"defect": "Hf and Si on each other's sites", "charge": 0}, "method": {"name": "r²SCAN supercell, relaxed in a fixed cell", "program": "dft", "known_error": "It wasn't checked against measurement; in seven tests a larger cell changed it by up to 0.34 eV, and may change it by more where the two atoms aren't neighbours or leave their sites."}, "notes": ["Two nearby atoms of unlike elements, from among Hf and Si, were exchanged in a supercell of 54 atoms that repeats every 9.8 Å, and all atoms were relaxed in the fixed cell.", "An element's sites are numbered in the order in which the structure lists them.", "The values leave out spin–orbit coupling."], "values": {"energy_to_exchange_two_nearby_atoms_eV": 3.55}, "structure": {"cell": {"a": 3.652, "b": 14.605, "c": 3.643}, "sites": [["Hf", "4c", 0, 0.1058, 0.25], ["Si", "4c", 0, 0.4469, 0.25], ["Si", "4c", 0, 0.7498, 0.25]], "relaxed_in": "r²SCAN", "starting_structure": "a measured one from the Crystallography Open Database"}, "ground_state": {"method": "r²SCAN", "program": "dft", "energy_above_hull_meV_per_atom": 10, "magnetic_order": "none"}, "notes_on_the_results": {"notes": ["The cheapest pair is Hf–Si1 (2.69 Å), whose exchange takes 3.55 eV.", "The mean distance to the atoms that were nearest to each site goes from 2.78 to 2.79 Å with Si on Hf's site and from 2.39 to 2.74 Å with Hf on Si1's site. The distances that shorten by 0.4 Å or more, to under 3.6 Å, are 2 Hf–Si from 3.41 to 2.72 Å, 1 Si–Si from 2.79 to 2.33 Å and 2 Hf–Si from 3.65 to 3.05 Å. Besides, 1 Si and 1 Hf move by 0.8 to 0.9 Å.", "A learned potential (PET-OMat) gave DFT its first guess, and found no other low minimum by pushing the atoms around this pair, leaving aside any in which it goes back. Further pairs were relaxed only with that potential, which puts Hf–Si2 (2.78 Å) and Hf–Si1 (2.95 Å) higher, though it can misrank them."]}, "run_times": {"this_property": ["The learned potential PET-OMat, relaxations of a supercell with an antisite pair (54 atoms, 3 defect positions): 30 s on 16 vCPUs (AMD EPYC).", "r²SCAN relaxation in a fixed cell, 2 runs (54 atoms, 3×3×3 k-mesh): 10 min (5 steps) and 11 min (6 steps) on 16 vCPUs (AMD EPYC).", "r²SCAN single point, 2 runs: 42 s (6 atoms, 1,620 k-points) and 11 min (54 atoms, 180 k-points) on 16 vCPUs (AMD EPYC).", "r²SCAN single point (6 atoms, 243 k-points): 26 s on 4 vCPUs (AMD EPYC).", "Together these used 8.9 vCPU-hours.", "Its runs, timed or not, include those on the perfect crystal."]}}